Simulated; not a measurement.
{"formula": "CaAg2SiSe4", "space_group": "I222", "property": "band gap", "method": {"name": "HSE06, without phonons or spin–orbit coupling, but for the values that name the coupling", "program": "dft", "known_error": "In our tests on 80 compounds of Cu or Ag, HSE06 missed the measured gap by 0.35 eV on average, and was usually too narrow."}, "notes": ["Coordinates of k are in the reciprocal axes of the conventional cell."], "structure": {"cell": {"a": 7.099, "b": 7.331, "c": 7.322}, "sites": [["Ag", "4g", 0, 0.2983, 0], ["Ca", "2b", 0.5, 0, 0], ["Si", "2c", 0, 0, 0.5], ["Se", "8k", 0.1851, 0.1773, 0.318]], "relaxed_in": "r²SCAN+rVV10", "starting_structure": "a calculated one, made by putting other elements into a structure from the Materials Project or the Crystallography Open Database and relaxing it with the learned potential PET-OMat"}, "values": {"band_gap_eV": 0.8, "gap_type": "indirect", "valence_top_at": "zone-boundary point k = (0, 1, 0)", "conduction_bottom_at": "Γ", "least_direct_gap_eV": 1.31, "least_direct_gap_at": "zone-boundary point k = (0, 1, 0)", "band_gap_with_spin_orbit_eV": 0.8}, "ground_state": {"method": "r²SCAN+rVV10", "program": "dft", "energy_above_hull_meV_per_atom": 42, "band_gap_eV": 0.34, "magnetic_order": "none"}, "notes_on_the_results": {"notes": ["Spin–orbit coupling doesn't change the gap in r²SCAN on this structure, and so is taken not to change HSE06's."]}, "run_times": {"this_property": ["HSE06 single point (8 atoms, 96 k-points): 30 s on 16 vCPUs (AMD EPYC).", "HSE06 single point (8 atoms, 96 k-points): 10 min on 16 vCPUs (AMD EPYC).", "r²SCAN single point, 2 runs (8 atoms): 9 s (4×4×4 k-mesh) and 13 s (192 k-points) on 4 vCPUs (AMD EPYC).", "r²SCAN single point with band energies, 2 runs (8 atoms, 108 k-points): 13 s (bands at 8 k-points) and 32 s (bands at 102 k-points) on 4 vCPUs (AMD EPYC).", "r²SCAN+SOC single point with band energies (8 atoms, 72 k-points, with a search for the band edges over many further k-points): 63 s on 16 vCPUs (AMD EPYC).", "Together these used 3.2 vCPU-hours.", "Of these, the runs added for a study of the band edges with spin–orbit coupling (methods run: r²SCAN, r²SCAN+SOC) used 21 vCPU-minutes.", "A calculation may also rest on runs that weren't added for it."]}}